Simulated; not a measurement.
{"formula": "BAsO4", "space_group": "I-4", "property": "point defect", "of": {"defect": "As on B's site"}, "method": {"name": "DD-RSH-CAM supercell at one k-point, with the atoms held where r²SCAN left them after a search in PBEsol, and corrected for its size", "program": "VASP 6.6.1, with our DFT code for the band gap and the permittivities, and pydefect 0.10.1 for the correction"}, "notes": ["Charges from +2 to 0 were calculated, in a supercell of 78 atoms whose images lie 10.0 Å apart. There, at one mean-value k-point, away from Γ, VASP relaxed ten defect structures with PBEsol, and then, with r²SCAN, the best at each charge that the defect held. A relaxation stops, often at its first step in the second functional, once it is predicted to gain under 4 meV more in the first or 8 meV in the second, and that gain is counted. One that runs out of steps may have up to 50 meV left. The size correction (after Kumagai and Oba) uses a static permittivity of 5.1 to 6.0 by axis.", "Only the nearest neighbours are listed, so longer bonds may be left out.", "In our tests on nine oxides of Zn, Cd or main-group metals, DD-RSH-CAM's gap was always wider than the measured one, by 0.7 eV on average. So this gap may be too wide, and levels may lie nearer one edge or both than is given.", "The remaining notes are on the crystal's structure and ground state.", "The gap in r²SCAN is typically 20 to 30% too narrow, by our tests."], "caution": "Some of these results are doubtful; see the notes after them.", "values": {"host_band_gap_eV": 9.54, "stable_charges": [2, 0], "further_charges_may_be_stable": true, "transition_levels": [{"charges": "+2/0", "above_valence_band_eV": 4.88, "below_conduction_band_eV": 4.66}]}, "structure": {"cell": {"a": 4.486, "c": 6.813}, "sites": [["B", "2a", 0, 0, 0], ["As", "2c", 0, 0.5, 0.25], ["O", "8g", 0.1579, 0.2246, 0.1175]], "relaxed_in": "r²SCAN", "starting_structure": "a measured one from the Crystallography Open Database"}, "ground_state": {"method": "r²SCAN", "program": "our DFT code", "energy_above_hull_meV_per_atom": 0, "magnetic_order": "none"}, "notes_on_the_results": {"notes": ["VASP then ran DD-RSH-CAM on three of the defect's structures and on the perfect cell, with the atoms held. Those are the states that were stable in r²SCAN or might become so, and the hybrid hasn't tested any other charge. The valence-band top is the perfect cell's highest level, moved by r²SCAN's step from its k-point to the true top, and the gap of 9.5 eV is DD-RSH-CAM's by our DFT code. DD-RSH-CAM's share of exact exchange falls from 100% at short range to 35% at long range, which is the inverse of the crystal's electronic permittivity, and is half way between at 0.3 Å.", "As the Fermi level rises through the gap, the defect's charge goes from +2 to 0. (+2/0) lies 4.88 eV above the valence-band top and 4.66 eV below the conduction-band bottom. It takes more than one electron at once, but there the charge +1 lies 0.03 eV higher, so near that a negative U isn't shown. No negative state was found to be stable in the gap.", "Counting from the valence-band top, the study from r²SCAN's energies, in HSE06's gap of 6.9 eV, has (+2/+1) at 2.97 eV; (+1/0) at 3.06 eV. That puts (+2/+1) 3.90 eV and (+1/0) 3.80 eV below HSE06's conduction-band bottom.", "At a charge of +2, it has 4 O at 1.69 Å, where B had 4 O at 1.47 Å. At a charge of 0, it has 4 O at 1.83 to 1.99 Å, where B had 4 O at 1.47 Å, and lies 0.5 Å off the site, and 2 O atoms have moved 0.8 Å away from the defect's site.", "No run was made at a negative charge, since the search stops where PBEsol shows no level of the defect's own for more electrons, so such a state isn't ruled out.", "The remaining notes are on the crystal's structure and ground state.", "An estimate puts this formula's other structure higher. It rests on a stored DFT result in our DFT code's r²SCAN+rVV10, shifted by a fit to the scale of our DFT code's r²SCAN. Only the shift depends on a structure that a learned potential relaxed."], "on_the_method": {"known_error": "This sort of defect wasn't checked systematically, but donors' levels deeper than 0.1 eV were 0.4 eV from measured ones on average, and anion vacancies' 0.2 eV."}}, "run_times": {"this_property": ["Our DFT code, r²SCAN DFPT permittivity and Born charges with their ground state (6 atoms, 5×5×5 k-mesh, further k-points of its own for the field's response): 7 s on 4 vCPUs (AMD EPYC).", "Our DFT code, RPA@r²SCAN dielectric matrix at one q-point with its ground state (6 atoms, 2×2×2 k-mesh, 615 empty bands, 150 eV screening cutoff): 6 s on 4 vCPUs (Intel Xeon).", "Our DFT code, DD-RSH-CAM single point (6 atoms, 75 k-points): 5 s on 16 vCPUs (AMD EPYC).", "Our DFT code, DD-RSH-CAM's screened stand-in single point with band energies (6 atoms, 75 k-points, bands at 2 k-points): 11 s on 16 vCPUs (Intel Xeon).", "Our DFT code, r²SCAN single point (6 atoms, 5×5×5 k-mesh): 4 s on 4 vCPUs (Intel Xeon 6975P-C).", "Our DFT code, HSE06 single point with band energies (6 atoms, 75 k-points, bands at 2 k-points): 12 s on 16 vCPUs (Intel Xeon).", "Our DFT code, r²SCAN single point with band energies (6 atoms, 7×7×7 k-mesh, bands at 4 k-points): 6 s on 4 vCPUs (Intel Xeon).", "Our DFT code, r²SCAN DFPT Γ-point phonons, permittivity and Born charges with their ground state (6 atoms, 5×5×5 k-mesh, further k-points of its own for the field's response): 17 s on 4 vCPUs (AMD EPYC).", "pydefect, finite-size charge corrections, 10 runs: 2 to 3 s each on 4 vCPUs, summing to 26 s.", "Its runs, timed or not, include those on the perfect crystal, and the semilocal search for the defect's structures."]}}